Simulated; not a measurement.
{"formula": "Ti2AuC", "space_group": "Cmcm", "property": "Bader charges", "method": {"name": "r²SCAN, with Bader's analysis of the density", "program": "our DFT code", "known_error": "In our tests on over 100 crystals, our DFT code's and VASP's mean charges of an element differed by 0.01 e in the median, and by about 0.3 e at most, in perchlorates, where our DFT code's match a calculation with all the electrons."}, "notes": ["A Bader charge is not an oxidation state: in a salt it's usually smaller, and in an alloy it also counts how the atoms share the space.", "Our own script averages the atoms' charges, and gives any maximum of the density on a bond between two like atoms of a non-metal or metalloid to those atoms.", "Electrons between the atoms, as in an electride, count as an atom's unless the density has a maximum there.", "The values leave out spin–orbit coupling."], "values": {"mean_charges_e": {"Ti": 1.58, "Au": -1.1, "C": -2.05}, "mean_basin_volumes_Å3": {"Ti": 9.6, "Au": 22.7, "C": 13.1}}, "structure": {"cell": {"a": 3.018, "b": 16.671, "c": 4.368}, "sites": [["Ti", "4c", 0, 0.1114, 0.25], ["Ti", "4c", 0, 0.2859, 0.25], ["Au", "4c", 0, 0.4513, 0.25], ["C", "4c", 0, 0.6985, 0.25]], "relaxed_in": "r²SCAN", "starting_structure": "a calculated one from the Open Quantum Materials Database"}, "ground_state": {"method": "r²SCAN", "program": "our DFT code", "energy_above_hull_meV_per_atom": 1, "magnetic_order": "none"}, "run_times": {"this_property": ["Our DFT code, r²SCAN single point with Bader charges (8 atoms, 960 k-points): 62 s on 4 vCPUs (Intel Xeon)."]}}